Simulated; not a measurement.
{"formula": "In2SbAs", "space_group": "P-4m2", "property": "dilute substitutional solute", "of": {"solute": "Mn"}, "method": {"name": "r²SCAN+rVV10 supercell, relaxed in a fixed cell and corrected for its strain", "program": "dft", "known_error": "In pure non-magnetic metals, plain r²SCAN missed 22 measured heats of solution by 0.13 eV on average and up to 0.5, 32 changes of volume by 0.6 Å³ and up to 3.8, with transition metals' the worst, and 18 bindings with a vacancy by 0.07 eV and up to 0.2, and all three heats at saturation were 0.3 to 0.7 eV too high; no compound was checked."}, "notes": ["One atom of Mn took the place of one of In or Sb or As in a supercell of 48 atoms that repeats every 11.8 Å, and the atoms were relaxed in the fixed cell. Each of three unlike sites was calculated.", "No site between the atoms was calculated. Each relaxation kept its starting symmetry, so a lower form with less would have been missed. Zero-point motion and the entropy of vibrations are left out.", "The values leave out spin–orbit coupling."], "caution": "Some of these results are doubtful; see the notes after them.", "structure": {"cell": {"a": 4.456, "c": 6.309}, "sites": [["In", "2g", 0, 0.5, 0.2669], ["Sb", "1a", 0, 0, 0], ["As", "1c", 0.5, 0.5, 0.5]], "relaxed_in": "r²SCAN+rVV10", "starting_structure": "an ordered model of a disordered alloy, made by putting other elements into a structure from the Materials Project or the Crystallography Open Database and relaxing it with the learned potential PET-OMat"}, "values": {"replaces": "In", "heat_of_solution_from_its_element_eV": 0.26, "chemical_potential_of_the_replaced_atom_for_that_heat_from_its_element_eV": -0.4, "heat_of_solution_at_saturation_eV": 0.86, "change_of_volume_Å3_per_solute_atom": -11.5, "solute_moment_μB": 4.1}, "ground_state": {"method": "r²SCAN+rVV10", "program": "dft", "energy_above_hull_meV_per_atom": 23, "magnetic_order": "none"}, "notes_on_the_results": {"notes": ["Its heat of solution on In is 0.26 eV, counted from antiferromagnetic δ-Mn (space group Im-3m, lower in r²SCAN+rVV10 than its usual form). That is for the growth of the host that favours the solute most, with a chemical potential, counted from the element at 0 K, of −0.40 eV for In, in equilibrium with elemental Sb and solid InAs from the Materials Project. It would be 2.30 eV on Sb and 2.44 eV on As, in the growth that favours each. So those differences aren't site preferences. In a growth in which the host is poorest in In, the Mn prefers the site of In to that of Sb by 2.44 eV. In a growth in which the host is poorest in Sb, the Mn prefers the site of In to that of Sb by 1.63 eV. In a growth in which the host is poorest in As, the Mn prefers the site of In to that of Sb by 1.63 eV. At saturation the heat on In is 0.86 eV, with chemical potentials, counted from the elements at 0 K, of −0.20 eV for Mn and 0.00 eV for In, in equilibrium with solid InSb from the Materials Project and solid MnAs from the Materials Project. The higher that is, the less dissolves. The host lies 23 meV per atom above its competing phases, which set the chemical potentials. Its own atoms' are on average that much higher, and one element's may be several times that, which would shift the heats.", "Relaxing moves the nearest atoms: 2 As by 0.07 Å inwards on average; 2 Sb by 0.17 Å inwards on average. By the cell's stress and the host's bulk modulus, each atom of Mn would shrink the crystal by 11.5 Å³, or 37% of a mean atom's volume. The Mn has a moment of 4.09 μB. A real solute's may fluctuate or be screened, which this calculation can't show, and its size and heat depend on it. The cell has a net moment of 4.20 μB, along the solute's.", "Only the neutral solute was calculated. The host's bands only touch or overlap slightly, so the real crystal may have a gap, and a charged solute may then cost less.", "The remaining notes are on the crystal's structure and ground state.", "Another structure of this formula, one from Alexandria in space group I-42d, lies 13 meV per atom below the crystal.", "The ground state's bands, in r²SCAN+rVV10, touch or overlap only slightly, and that functional can close a real gap."]}, "run_times": {"this_property": ["Choice of a supercell: 4 s on 16 vCPUs (Intel Xeon).", "r²SCAN+rVV10 single point, 8 runs: from 15 s (4 atoms, 1,344 k-points) to 11 min (48 atoms, 112 k-points, spin-polarised) on 16 vCPUs (AMD EPYC), summing to 26 min.", "r²SCAN+rVV10 single point (48 atoms, 112 k-points, spin-polarised): 6.0 min on 32 vCPUs (AMD EPYC).", "r²SCAN+rVV10 relaxation in a fixed cell, 9 runs (48 atoms, 12 k-points): from 51 s (4 steps) to 5.5 min (spin-polarised, 11 steps) on 16 vCPUs (AMD EPYC), summing to 18 min.", "Together these used 15 vCPU-hours.", "Its runs, timed or not, include those on the perfect crystal, but not any shared ones behind its elements' energies and its competing phases."]}}